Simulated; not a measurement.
{"series": "Responses to fields and strains: ZrO2 with 4 X on cation sites, 2 Si on cation sites and 2 anion vacancies, in a cell of 32 formula units, stress-free", "what_changes": "the element X", "about": "These values are gathered from the members' own records, and the series may have further members that aren't given here. A pair of members is compared in the methods that have both. The methods disagree on it if two put it in opposite orders, each by more than any stated margin, and it's otherwise too close to tell if one is within that margin. Signs are counted likewise. A percentage is null where the mean size is within the margin. Agreement between methods doesn't show that they're right.", "quantities": [{"quantity": "the polar phase's mean static permittivity", "methods_and_checks": ["DFT, for one domain at 0 K, from structures that the learned potential PET-MAD proposed. Each functional has its own relaxations. Against measurements, the static permittivity of stress-free cells in r²SCAN+rVV10 had errors of −31 to +145% (8 values) in HfO2 and its alloys and −11 to +27% (6 values) in ZrO2 and its alloys."], "members": [{"member": "Al", "note": "In every method the polar cell lies 30 to 33% of the way from the pure phase to the tetragonal phase, so its piezoelectric constants can be far from an undistorted one's. In r²SCAN+rVV10 the polar cell would deform if it were wholly free, so its permittivity is only that of a held cell. The polar phase's ions don't respond linearly to fields of ±1 MV/cm in r²SCAN+rVV10, so its linear values may hold only for much smaller ones.", "r²SCAN": 28.1, "PBEsol": 29.0}, {"member": "Y", "note": "In LDA the polar cell lies 30% of the way from the pure phase to the tetragonal phase, so its piezoelectric constants can be far from an undistorted one's.", "r²SCAN+rVV10": 30.4, "r²SCAN": 29.5, "PBEsol": 31.7, "LDA": 31.6}, {"member": "La", "note": "In every method the polar cell lies 26 to 28% of the way from the pure phase to the tetragonal phase, so its piezoelectric constants can be far from an undistorted one's. The polar phase's ions don't respond linearly to fields of ±1 MV/cm in r²SCAN+rVV10, so its linear values may hold only for much smaller ones.", "r²SCAN+rVV10": 28.0, "PBEsol": 34.8, "LDA": 35.6}, {"member": "Gd", "note": "In every method the polar cell lies 25 to 30% of the way from the pure phase to the tetragonal phase, so its piezoelectric constants can be far from an undistorted one's.", "r²SCAN+rVV10": 34.0, "r²SCAN": 30.8, "PBEsol": 35.9, "LDA": 29.4, "HSE06": 30.7}]}, {"quantity": "the polar phase's e33, in C/m²", "methods_and_checks": ["DFT, for one domain at 0 K, from structures that the learned potential PET-MAD proposed. Each functional has its own relaxations. Signs are for an axis along the polarisation, as counted from the fluorite structure. This quantity wasn't checked against measurements in HfO2 or ZrO2."], "members": [{"member": "Al", "note": "No value in r²SCAN+rVV10. It's unstable against some strain, so nothing that rests on its stiffness is given. In every method the polar cell lies 30 to 33% of the way from the pure phase to the tetragonal phase, so its piezoelectric constants can be far from an undistorted one's. In r²SCAN+rVV10 the polar cell would deform if it were wholly free. The polar phase's ions don't respond linearly to fields of ±1 MV/cm in r²SCAN+rVV10, so its linear values may hold only for much smaller ones.", "PBEsol": -1.29}, {"member": "Y", "note": "In LDA the polar cell lies 30% of the way from the pure phase to the tetragonal phase, so its piezoelectric constants can be far from an undistorted one's.", "r²SCAN": -0.79, "PBEsol": -0.61, "LDA": -0.55}, {"member": "La", "note": "In every method the polar cell lies 26 to 28% of the way from the pure phase to the tetragonal phase, so its piezoelectric constants can be far from an undistorted one's. The polar phase's ions don't respond linearly to fields of ±1 MV/cm in r²SCAN+rVV10, so its linear values may hold only for much smaller ones.", "PBEsol": -2.46, "LDA": -2.47}, {"member": "Gd", "note": "In every method the polar cell lies 25 to 30% of the way from the pure phase to the tetragonal phase, so its piezoelectric constants can be far from an undistorted one's.", "r²SCAN": -0.84, "LDA": -0.68, "HSE06": -1.2}]}, {"quantity": "the polar phase's d33 with its plane clamped, in pm/V", "methods_and_checks": ["DFT, for one domain at 0 K, from structures that the learned potential PET-MAD proposed. Each functional has its own relaxations. Signs are for an axis along the polarisation, as counted from the fluorite structure. This quantity wasn't checked against measurements in HfO2 or ZrO2."], "members": [{"member": "Al", "note": "No value in r²SCAN+rVV10. It's unstable against some strain, so nothing that rests on its stiffness is given. In every method the polar cell lies 30 to 33% of the way from the pure phase to the tetragonal phase, so its piezoelectric constants can be far from an undistorted one's. In r²SCAN+rVV10 the polar cell would deform if it were wholly free. The polar phase's softest strain has a modulus of 10 GPa in r²SCAN and 21 GPa in PBEsol, so the constants d that involve it are uncertain. The polar phase's ions don't respond linearly to fields of ±1 MV/cm in r²SCAN+rVV10, so its linear values may hold only for much smaller ones.", "PBEsol": -4.56}, {"member": "Y", "note": "In LDA the polar cell lies 30% of the way from the pure phase to the tetragonal phase, so its piezoelectric constants can be far from an undistorted one's.", "r²SCAN": -2.41, "PBEsol": -1.95, "LDA": -1.25}, {"member": "La", "note": "In every method the polar cell lies 26 to 28% of the way from the pure phase to the tetragonal phase, so its piezoelectric constants can be far from an undistorted one's. The polar phase's ions don't respond linearly to fields of ±1 MV/cm in r²SCAN+rVV10, so its linear values may hold only for much smaller ones.", "PBEsol": -8.71, "LDA": -7.94}, {"member": "Gd", "note": "In every method the polar cell lies 25 to 30% of the way from the pure phase to the tetragonal phase, so its piezoelectric constants can be far from an undistorted one's.", "r²SCAN": -2.67, "PBEsol": -1.75, "LDA": -1.67, "HSE06": -3.85}]}, {"quantity": "the tetragonal phase's mean static permittivity", "methods_and_checks": ["DFT, for one domain at 0 K, from structures that the learned potential PET-MAD proposed. Each functional has its own relaxations. Against measurements, the static permittivity of stress-free cells in r²SCAN+rVV10 had errors of −31 to +145% (8 values) in HfO2 and its alloys and −11 to +27% (6 values) in ZrO2 and its alloys."], "members": [{"member": "Al", "r²SCAN+rVV10": 31.2, "r²SCAN": 39.5, "PBEsol": 32.1, "LDA": 32.7, "HSE06": 37.5}, {"member": "Y", "note": "In every method the tetragonal cell has distorted with the cell's own period, and only 36 to 77% of the Hf and Zr that could have eight bonds keep them. That can halve its permittivity. The tetragonal phase's atoms moved further after its cell was relaxed, which leaves a stress of 1.6 GPa in r²SCAN.", "r²SCAN+rVV10": 30.7, "r²SCAN": 29.5, "PBEsol": 33.1, "LDA": 29.4, "HSE06": 29.1}, {"member": "La", "note": "In every method the tetragonal cell has distorted with the cell's own period, and only 41 to 51% of the Hf and Zr that could have eight bonds keep them. That can halve its permittivity.", "r²SCAN+rVV10": 27.5, "r²SCAN": 28.7, "PBEsol": 28.3, "LDA": 26.4, "HSE06": 28.4}, {"member": "Gd", "note": "In every method the tetragonal cell has distorted with the cell's own period, and only 56 to 77% of the Hf and Zr that could have eight bonds keep them. That can halve its permittivity.", "r²SCAN+rVV10": 30.6, "r²SCAN": 32.9, "PBEsol": 33.2, "LDA": 30.6, "HSE06": 32.4}], "agreement": {"margin": 0.3, "all methods": {"on_each_member's_sign": {"agree": 4, "disagree": 0}, "on_each_pair's_order": {"agree": 3, "disagree": 2, "too_close_to_tell": 1}}, "r²SCAN against r²SCAN+rVV10": {"on_each_member's_sign": {"agree": 4, "disagree": 0}, "on_each_pair's_order": {"agree": 5, "disagree": 0, "too_close_to_tell": 1}, "mean_difference": 2.65, "mean_absolute_difference_as_percent_of_the_mean_size": 10.8, "mean_absolute_difference_in_changes_between_members_as_percent_of_their_mean_size": 264.3}, "PBEsol against r²SCAN+rVV10": {"on_each_member's_sign": {"agree": 4, "disagree": 0}, "on_each_pair's_order": {"agree": 3, "disagree": 2, "too_close_to_tell": 1}, "mean_difference": 1.68, "mean_absolute_difference_as_percent_of_the_mean_size": 5.6, "mean_absolute_difference_in_changes_between_members_as_percent_of_their_mean_size": 61.6}, "LDA against r²SCAN+rVV10": {"on_each_member's_sign": {"agree": 4, "disagree": 0}, "on_each_pair's_order": {"agree": 5, "disagree": 0, "too_close_to_tell": 1}, "mean_difference": -0.225, "mean_absolute_difference_as_percent_of_the_mean_size": 3.3, "mean_absolute_difference_in_changes_between_members_as_percent_of_their_mean_size": 84.8}, "HSE06 against r²SCAN+rVV10": {"on_each_member's_sign": {"agree": 4, "disagree": 0}, "on_each_pair's_order": {"agree": 5, "disagree": 0, "too_close_to_tell": 1}, "mean_difference": 1.85, "mean_absolute_difference_as_percent_of_the_mean_size": 8.8, "mean_absolute_difference_in_changes_between_members_as_percent_of_their_mean_size": 219.6}}}, {"quantity": "the monoclinic phase's mean static permittivity", "methods_and_checks": ["DFT, for one domain at 0 K, from structures that the learned potential PET-MAD proposed. Each functional has its own relaxations. Against measurements, the static permittivity of stress-free cells in r²SCAN+rVV10 had errors of −31 to +145% (8 values) in HfO2 and its alloys and −11 to +27% (6 values) in ZrO2 and its alloys."], "members": [{"member": "Al", "note": "In r²SCAN and HSE06 the monoclinic cell lies 26 to 27% of the way from the pure phase to the polar phase, so its permittivity can be far from an undistorted one's. The monoclinic phase's ions don't respond linearly to fields of ±1 MV/cm in r²SCAN+rVV10, so its linear values may hold only for much smaller ones.", "r²SCAN+rVV10": 20.3, "r²SCAN": 19.1, "PBEsol": 20.9, "LDA": 19.7, "HSE06": 18.1}, {"member": "Y", "note": "In r²SCAN+rVV10, r²SCAN, LDA and HSE06 the monoclinic cell lies 26 to 32% of the way from the pure phase to the tetragonal phase, so its permittivity can be far from an undistorted one's.", "r²SCAN+rVV10": 19.3, "r²SCAN": 18.8, "PBEsol": 20.1, "LDA": 18.6, "HSE06": 18.0}, {"member": "La", "r²SCAN+rVV10": 20.5, "r²SCAN": 21.3, "PBEsol": 21.5, "LDA": 20.2, "HSE06": 21.6}, {"member": "Gd", "r²SCAN+rVV10": 19.5, "r²SCAN": 19.9, "PBEsol": 20.4, "LDA": 20.4, "HSE06": 19.3}], "agreement": {"margin": 0.2, "all methods": {"on_each_member's_sign": {"agree": 4, "disagree": 0}, "on_each_pair's_order": {"agree": 1, "disagree": 1, "too_close_to_tell": 4}}, "r²SCAN against r²SCAN+rVV10": {"on_each_member's_sign": {"agree": 4, "disagree": 0}, "on_each_pair's_order": {"agree": 3, "disagree": 1, "too_close_to_tell": 2}, "mean_difference": -0.125, "mean_absolute_difference_as_percent_of_the_mean_size": 3.6, "mean_absolute_difference_in_changes_between_members_as_percent_of_their_mean_size": 156.8}, "PBEsol against r²SCAN+rVV10": {"on_each_member's_sign": {"agree": 4, "disagree": 0}, "on_each_pair's_order": {"agree": 4, "disagree": 0, "too_close_to_tell": 2}, "mean_difference": 0.825, "mean_absolute_difference_as_percent_of_the_mean_size": 4.1, "mean_absolute_difference_in_changes_between_members_as_percent_of_their_mean_size": 29.5}, "LDA against r²SCAN+rVV10": {"on_each_member's_sign": {"agree": 4, "disagree": 0}, "on_each_pair's_order": {"agree": 2, "disagree": 1, "too_close_to_tell": 3}, "mean_difference": -0.175, "mean_absolute_difference_as_percent_of_the_mean_size": 3.1, "mean_absolute_difference_in_changes_between_members_as_percent_of_their_mean_size": 115.9}, "HSE06 against r²SCAN+rVV10": {"on_each_member's_sign": {"agree": 4, "disagree": 0}, "on_each_pair's_order": {"agree": 2, "disagree": 1, "too_close_to_tell": 3}, "mean_difference": -0.65, "mean_absolute_difference_as_percent_of_the_mean_size": 6.0, "mean_absolute_difference_in_changes_between_members_as_percent_of_their_mean_size": 250.0}}}]}